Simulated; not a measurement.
{"formula": "FeNiAs", "space_group": "P4/nmm", "property": "orbital make-up of the electronic states", "method": {"name": "r²SCAN, with Löwdin's projections of the states", "program": "our DFT code", "known_error": "In our tests on 61 crystals, our DFT code and VASP agreed within 0.05 eV on a centre and 1 point on a share nine times in ten, but another choice of orbitals often changes a share by 10 to 60% of itself, and typically moves a centre by 0.1 eV, or by 0.3 for an early metal's d and 0.7 for a metal's p."}, "notes": ["Our DFT code projects the states on free atoms' orbitals, made orthogonal by Löwdin's method, and our own script averages over energy, so counts and shares are approximate.", "A shell's centre is the mean energy of the middle 80% of its filled states, over all its element's atoms, and its marks are the means around their 10% and 90% points. Its count includes its share of the bonds, so a formally empty shell has one too.", "Energies are from the Fermi level, and states are counted down to −12 eV, or −17 for As 4s and As 4p. A shell may have gaps between its marks, so its centre is a mean and needn't be a level. Weight in a distant band can pull a mark far out, and the centre too.", "Densities of states are of both spins, and are converged to about 5%, except beside narrow peaks and in dips. Those at the Fermi level are averaged over about 0.1 eV, so beside a steep edge they take in its tail.", "The rest of the states lies in shells that aren't named, such as most elements' outer s, or in no orbital, as between the atoms. Most metals' empty p shells aren't projected on, so their neighbours' counts and shares take in part of that weight.", "The remaining notes are on the crystal's structure and ground state.", "r²SCAN puts the magnetic metals Cr, Fe and Co too low in energy beside many of their compounds, so one that has been made can seem unstable, most of all where that element is among its competing phases.", "In square sheets of Fe in tetrahedra, r²SCAN gives moments that are too large, and often a gap. Real crystals with such sheets are mostly metals, with smaller moments or, as in FeSe and LiFeAs, no magnetic order.", "r²SCAN can give a metal moments that are too large, or that the real one lacks, and can choose the wrong order."], "structure": {"origin_choice": 2, "cell": {"a": 3.564, "c": 6.094}, "sites": [["Fe", "2a", 0.75, 0.25, 0], ["Ni", "2c", 0.25, 0.25, 0.3098], ["As", "2c", 0.25, 0.25, 0.7001]], "relaxed_in": "r²SCAN", "starting_structure": "a calculated one from the Alexandria database"}, "values": {"filled_shells": {"Fe 3d": {"electrons_per_atom": 6.7, "centre_eV": -2.96, "lower_mark_eV": -5.1, "upper_mark_eV": -0.8}, "Ni 3d": {"electrons_per_atom": 8.9, "centre_eV": -1.92, "lower_mark_eV": -3.9, "upper_mark_eV": -0.7}, "As 4s": {"electrons_per_atom": 1.7, "centre_eV": -12.0, "lower_mark_eV": -13.4, "upper_mark_eV": -6.0}, "As 4p": {"electrons_per_atom": 3.8, "centre_eV": -4.66, "lower_mark_eV": -7.0, "upper_mark_eV": -1.3}}, "states_at_the_fermi_level_per_eV_per_atom": 0.69, "mean_states_per_eV_per_atom_in_ranges_from_the_fermi_level": {"−1.5 to 0 eV": 1.21, "−0.3 to 0 eV": 0.84, "0 to 0.3 eV": 0.56, "0 to 1.5 eV": 0.53}, "shares_at_the_fermi_level_percent": {"Ni 3d": 38, "Fe 3d": 35, "As 4p": 18, "As 4s": 2, "the rest": 6}, "states_at_the_fermi_level_per_eV_per_atom_of_its_element": {"Fe 3d": 0.72, "Ni 3d": 0.79, "As 4s": 0.049, "As 4p": 0.37}}, "ground_state": {"method": "r²SCAN", "program": "our DFT code", "energy_above_hull_meV_per_atom": 77, "magnetic_order": "ferromagnetic"}, "notes_on_the_results": {"notes": ["Within 1.5 eV of the Fermi level the density of states, per eV and atom and averaged over about 0.1 eV, is highest (2.57) at −1.45 eV. It stays above half of that from −1.88 to −1.12 eV, which reaches beyond those 1.5 eV. Within 1.5 eV of the Fermi level it is lowest (0.31) at +1.00 eV."]}, "run_times": {"this_property": ["Our DFT code, r²SCAN single point with density of states (6 atoms, 600 k-points, 3,564-point k-mesh for the density of states, spin-polarised): 33 s on 16 vCPUs (Intel Xeon)."]}}